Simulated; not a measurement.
{"formula": "Y5Ag2Sb", "space_group": "I4/mcm", "property": "electric field gradients and quadrupole couplings", "method": {"name": "r²SCAN", "program": "dft", "known_error": "In our tests on 74 crystals, 83 quadrupole couplings of various elements lay typically 10% from the measured ones, and within 25% four times in five, though small ones can be far off."}, "notes": ["The gradients are for atoms at rest. Vzz is the tensor's principal value of largest size. A coupling is the size of eQVzz/h, for the isotope's tabulated quadrupole moment Q (Stone, IAEA, INDC(NDS)-0833, 2021). A site's number counts its element's sites in the structure's order.", "Spin–orbit coupling is left out, which can move the gradients at and beside Sb. In our tests it moved some heavy elements' by next to nothing, and Bi's in Bi₂Se₃ by over half."], "caution": "Some of these results are doubtful; see the notes after them.", "values": {"sites": {"Y1": {"Vzz_1e21_V_per_m2": 6.03, "asymmetry": 0.0}, "Y2": {"Vzz_1e21_V_per_m2": -2.83, "asymmetry": 0.3}, "Ag": {"Vzz_1e21_V_per_m2": 3.94, "asymmetry": 0.33}, "Sb": {"Vzz_1e21_V_per_m2": -3.81, "asymmetry": 0.0, "Vzz_axis": "along c (towards a neighbouring Y)", "isotope": "121Sb", "quadrupole_coupling_size_MHz": 50.0, "highest_NQR_line_MHz": 15.0}}}, "structure": {"cell": {"a": 8.094, "c": 13.136}, "sites": [["Y", "4c", 0, 0, 0], ["Y", "16l", 0.1554, 0.6554, 0.1466], ["Ag", "8h", 0.3663, 0.8663, 0], ["Sb", "4a", 0, 0, 0.25]], "relaxed_in": "r²SCAN", "starting_structure": "a calculated one from the Alexandria database"}, "ground_state": {"method": "r²SCAN", "program": "dft", "energy_above_hull_meV_per_atom": 17, "magnetic_order": "none"}, "notes_on_the_results": {"notes": ["By Löwdin's projections, Sb's p orbital along the axis of Vzz holds 1.33 electrons, and the two across it 1.31 each on average. These counts move charge from anions to cations, so they compare only between sites with like neighbours, and to about 0.03 electron. In our tests an imbalance of under 0.2 electron followed the gradient poorly.", "At Y1, Y2 and Ag, a coarser mesh of k-points may change the gradient by up to a quarter, or by 0.04 × 10²¹ V/m² where it is small."]}, "run_times": {"this_property": ["r²SCAN single point with electric field gradients (16 atoms, 432 k-points): 20 s on 16 vCPUs (Intel Xeon).", "r²SCAN single point with electric field gradients (16 atoms, 200 k-points): 40 s on 4 vCPUs (Intel Xeon).", "r²SCAN single point (16 atoms, 200 k-points): 51 s on 4 vCPUs (Intel Xeon).", "Together these used 11 vCPU-minutes."]}}